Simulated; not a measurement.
{"formula": "MgAu2F8", "space_group": "P2_1/c", "property": "point defect", "of": {"defect": "Li on Mg's site"}, "method": {"name": "r²SCAN supercell at one k-point, searched from several starting structures in PBEsol, relaxed in VASP, given its energies by single points in our DFT code, corrected for its size, and set against HSE06's band edges", "program": "VASP 6.6.1 for the supercells' structures, with our DFT code for their energies, our DFT code for the band edges and the permittivity, and pydefect 0.10.1 for the correction", "known_error": "Twenty-four acceptors' levels were 0.26 eV from measured ones on average, and mostly too deep, and localised holes were up to 0.8 eV too deep; formation energies were 0.5 eV off for Schottky and Frenkel pairs, nearly all in halides, and a like calculation of neutral oxygen vacancies was 0.8 eV off. All those tests but the oxygen vacancies' had VASP's energies for the supercells, and not our DFT code's. The cells weren't relaxed again in our DFT code, which would usually change the energies only slightly. A capture's relaxation and emission peak are more sensitive to that."}, "notes": ["Charges from +3 to −1 were calculated, in a supercell of 88 atoms whose images lie 11.1 Å apart. There, at one mean-value k-point, away from Γ, VASP relaxed 15 defect structures with PBEsol, and then, with r²SCAN, the best at each charge that the defect held. A relaxation stops, often at its first step in the second functional, once it is predicted to gain under 4 meV more in the first or 8 meV in the second, and that gain is counted. One that runs out of steps may have up to 50 meV left. The size correction (after Kumagai and Oba) uses a static permittivity of 3.8 to 4.9 by axis.", "The remaining notes are on the crystal's structure and ground state.", "In our tests on compounds of Rh, Ir, Pd, Pt or Au with oxygen or a halogen, the gap in r²SCAN was typically 30 to 50% narrower than HSE06's, which may itself be too wide.", "With spin–orbit coupling a gap in r²SCAN is usually too narrow, so it needn't be nearer the real one than the gap without."], "caution": "Some of these results are doubtful; see the notes after them.", "structure": {"cell": {"a": 5.494, "b": 5.543, "c": 10.694, "beta": 109.55}, "sites": [["Mg", "2a", 0, 0, 0], ["Au", "4e", 0.3715, 0.206, 0.3363], ["F", "4e", 0.0739, 0.0986, 0.19], ["F", "4e", 0.1671, 0.2109, 0.4553], ["F", "4e", 0.3251, 0.6866, 0.521], ["F", "4e", 0.4287, 0.6974, 0.2788]], "relaxed_in": "r²SCAN", "starting_structure": "a measured one from the Crystallography Open Database"}, "values": {"host_band_gap_eV": 4.18, "stable_charges": [0, -1], "further_charges_may_be_stable": true, "transition_levels": [{"charges": "0/-1", "above_valence_band_eV": 1.74, "below_conduction_band_eV": 2.45, "kind": "hole localised at the defect"}], "formation_energy_with_fermi_level_at_valence_band_top_eV": {"0": 0.79, "-1": 2.53}, "formation_energy_with_fermi_level_in_mid_gap_eV": 0.44, "growth_for_these_energies": {"favours_the_defect": "most", "chemical_potentials_from_elements_at_0_K_eV": {"Li": -5.8, "Mg": -9.7}, "in_equilibrium_with": ["F₂ gas at 1000 K and 1 bar", "solid AuF₃ from the Materials Project", "solid LiAuF₄ from the Materials Project"]}, "unpaired_electrons": {"0": 1, "-1": 0}, "capture_of_a_carrier": {"charge_before": 0, "captures": "electron", "zero_phonon_line_eV": 2.44, "relaxation_energy_eV": 0.74, "mean_phonon_energy_meV": 59, "huang_rhys_factor": 12.4, "classical_barrier_to_nonradiative_capture_eV": 0.99, "emission_peak_if_radiative_eV": 1.71, "emission_width_at_300_K_eV": 0.54}}, "ground_state": {"method": "r²SCAN", "program": "our DFT code", "energy_above_hull_meV_per_atom": 0, "magnetic_order": "none"}, "notes_on_the_results": {"notes": ["Aligned by the mean electrostatic potential, HSE06's valence-band top lies 1.04 eV below r²SCAN's, and its conduction-band bottom 0.67 eV above r²SCAN's, whose gap is 2.47 eV with the supercell's settings. These values leave out spin–orbit coupling, which narrows the ground state's gap by 0.14 eV. Unless it is said below, a deep level stays put while those edges move, so its depth changes by that edge's shift.", "The formation energies and levels are from single points in our DFT code with r²SCAN, at the same k-point, on the structures that VASP relaxed: the perfect cell's and the defect's at charges of 0 and −1, and also as the trapped hole distorts it. The elements' energies are our DFT code's too, as the chemical potentials are. The structures, the spins, the orbitals that decide which states count and the relaxation that follows a capture are VASP's. So are r²SCAN's own gap and band edges above, and the energy by which the perfect crystal traps a carrier, which therefore compares only roughly with the energies here. Any other structure's energy is VASP's, plus the two codes' difference at the nearest of those charges.", "At the level (0/−1) the hole is localised on and around one Au (one with 4 F neighbours). Its energy is taken from the orbital that it empties, in the distorted cell with that orbital filled, since r²SCAN would spread it out, and moves with the valence-band top from r²SCAN to HSE06. It isn't known whether the defect can turn positive, since no starting structure put a second hole into the first one's distortion.", "At a charge of −1, it has 6 F at 1.97 to 2.07 Å, where Mg had 6 F at 1.98 to 2.01 Å. At a charge of 0 the defect has the localised hole. 47% of its orbital is on one Au, with 49% in all on two F nearby. The Au's 4 bonds to F, of 1.94 Å, shorten by between 0.02 and 0.09 Å.", "At a charge of 0 the defect can capture an electron from the conduction-band bottom, which frees 2.44 eV. The atoms then move, by 3.6 amu^½ Å in mass-weighted distance, and give 0.74 eV to phonons, so the emission peaks at 1.71 eV. Of that relaxation, 0.26 eV is the correction for the cell's size, mostly for the ions' polarisation beyond it. The motion and its forces are only those within the cell. By the forces that set off that motion, the phonons' mean energy is 59 meV, and so the Huang–Rhys factor is 12. That makes the band 0.49 eV wide at half its height in the cold, and 0.54 eV at 300 K. The two states' parabolas cross 0.99 eV up, which is the classical barrier to capture without light. Any error in HSE06's gap passes into these energies. Stiff modes rule the phonons' mean energy, so the Huang–Rhys factor is a lower bound. The electron is taken from its band's edge, though by this method it first traps itself in this crystal, by 0.97 eV, which would lower the zero-phonon line by as much. In our tests in GaN, this method's emission peaks were 0.15 to 0.9 eV too low.", "By this method a hole also traps itself in the perfect crystal, by 0.66 eV, so no more than the rest of its depth binds it to the defect.", "F₂ is taken as no richer than at 1000 K and 1 bar, and all else is at 0 K. With the Fermi level less than 1.65 eV below the conduction-band bottom its energy is below zero, so it would form until it had pushed the Fermi level back.", "Only the nearest neighbours are listed, so longer bonds may be left out. HSE06 often makes so wide a gap too narrow, by a few tenths of an eV or, in the widest, by over 2 eV, so levels may lie further from one edge or both than is given, and one just inside the true gap may be missed. The edges' error also passes into the formation energies of charged states, and of those with a shallow or localised carrier.", "The remaining notes are on the crystal's structure and ground state.", "Learned potentials relaxed some other structures of this formula and put them higher, and DFT didn't calculate them, so one may still be lower."]}, "run_times": {"this_property": ["Our DFT code, r²SCAN single point (22 atoms, 36 k-points): 12 s on 4 vCPUs (AMD EPYC).", "Our DFT code, HSE06 single point with band energies (22 atoms, 36 k-points, bands at 4 k-points): 2.1 min on 16 vCPUs (AMD EPYC).", "Our DFT code, r²SCAN single point with band energies (22 atoms, 72 k-points, bands at 4 k-points): 19 s on 4 vCPUs (AMD EPYC).", "Our DFT code, r²SCAN DFPT Γ-point phonons, permittivity and Born charges with their ground state (22 atoms, 48 k-points, further k-points of its own for the field's response): 86 s on 16 vCPUs (AMD EPYC).", "pydefect, finite-size charge corrections, 24 runs: 2 to 4 s each on 4 vCPUs, summing to 59 s.", "Our DFT code, r²SCAN single point, 4 runs (88 atoms, 1 k-point): from 14 s to 61 s (spin-polarised) on 4 vCPUs (Intel Xeon), summing to 2.5 min.", "Our DFT code, r²SCAN single point with band energies (22 atoms, 72 k-points, bands at 14 k-points): 28 s on 4 vCPUs (Intel Xeon).", "Its runs, timed or not, include those on the perfect crystal, and any on an element, but not those behind its hull of competing phases."]}}